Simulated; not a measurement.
{"formula": "MgHgS2", "space_group": "P-4m2", "property": "relaxed structure and formation energy", "method": {"name": "r²SCAN", "program": "dft", "known_error": "On compounds other than oxides and halides in our tests, it missed measured formation enthalpies by 0.06 eV per atom and volumes by 1.6% on average. Its competing phases and elements may have used any of our builds. Put on one zero, their energies agreed within 0.13 meV per atom in nine of ten, but about one magnetic run in fifty ended in another state."}, "notes": ["A learned potential took the relaxation's first steps, and DFT finished it. No distortion of lower symmetry was looked for, except any that an order of spins or orbitals brings, so the crystal may be unstable against one.", "The values with spin–orbit coupling rest on a further run, with no atom moved. All the others leave it out.", "The hull is built from a list of measured and predicted phases of these elements, in the same method. Most of those were relaxed by a learned potential and then loosely by DFT, which in a few left the potential's cell as it was.", "The formation energy is relative to hcp Mg, solid Hg and orthorhombic S₈.", "The gap in r²SCAN is typically 20 to 30% too narrow, by our tests."], "structure": {"cell": {"a": 4.121, "c": 5.711}, "sites": [["Mg", "1a", 0, 0, 0], ["Hg", "1c", 0.5, 0.5, 0.5], ["S", "2g", 0, 0.5, 0.233]], "relaxed_in": "r²SCAN", "before_relaxation": {"source": "a calculated one, made by putting other elements into a structure from the Materials Project or the Crystallography Open Database and relaxing it with the learned potential PET-OMat", "space_group": "P-4m2", "cell": {"a": 4.152, "c": 5.764}, "sites": [["Mg", "1a", 0, 0, 0], ["Hg", "1c", 0.5, 0.5, 0.5], ["S", "2g", 0, 0.5, 0.2318]]}}, "values": {"formation_energy_eV_per_atom": -0.921, "energy_above_hull_meV_per_atom": 37, "cohesive_energy_eV_per_atom": 2.94, "band_gap_eV": 1.52, "gap_is_direct": true, "least_direct_gap_eV": 1.52, "density_g_per_cm3": 4.95, "volume_Å3_per_atom": 24.25, "magnetic_order": "none", "formation_energy_with_spin_orbit_eV_per_atom": -0.929, "band_gap_with_spin_orbit_eV": 1.51, "least_direct_gap_with_spin_orbit_eV": 1.51, "dimensions_of_bonding": 3, "is_polar": false, "nearest_neighbours_Å": {"Mg–S": 2.45, "Hg–S": 2.56}, "neighbours": {"Mg": "4 S at 2.45 Å [MgS₄ tetrahedron, angles 107 to 114°]", "Hg": "4 S at 2.56 Å [HgS₄ tetrahedron]", "S": "2 Mg at 2.45 Å and 2 Hg at 2.56 Å"}, "lowest_mixture_of_other_formulas": [{"formula": "HgS", "space_group": "P3_221", "share_of_atoms": 0.5, "formation_energy_eV_per_atom": -0.24, "structure_is_from": "the Materials Project"}, {"formula": "MgS", "space_group": "Fm-3m", "share_of_atoms": 0.5, "formation_energy_eV_per_atom": -1.677, "structure_is_from": "the Materials Project"}], "energy_above_that_mixture_meV_per_atom": 37}, "notes_on_the_results": {"notes": ["Through its 4 S, Mg shares corners with 4 Mg (Mg–S–Mg 114°) and 8 Hg. Through its 4 S, Hg shares corners with 8 Mg and 4 Hg (Hg–S–Hg 107°).", "Another structure of this formula, one from Alexandria in space group Pna2_1, lies 2 meV per atom below the crystal, which counts as a tie, and has nearly the same volume.", "No moments survive from a start with parallel spins.", "The band gap is direct, at Γ."]}, "run_times": {"relaxation_and_ground_state": ["r²SCAN single point, 3 runs (4 atoms): from 4 s (64 k-points) to 7 s (96 k-points, spin-polarised) on 4 vCPUs (Intel Xeon), summing to 16 s.", "r²SCAN relaxation (4 atoms, 96 k-points, 4 steps): 5 s on 4 vCPUs (AMD EPYC).", "r²SCAN single point with band energies, 2 runs (4 atoms, 96 k-points): 6 s (bands at 3 k-points) and 11 s (bands at 78 k-points) on 4 vCPUs (Intel Xeon).", "r²SCAN+SOC single point with band energies (4 atoms, 64 k-points, bands at 9 k-points): 6 s on 4 vCPUs (AMD EPYC).", "Together these used 2.9 vCPU-minutes."]}}